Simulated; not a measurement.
{"film": "amorphous SiO₂ with one OH group to six Si", "gas": "N₂", "method": "Plane-wave PAW DFT in VASP 6.6.1, at Γ, in fixed periodic cells with one neutral molecule or atom of the gas. The learned potential PET-MAD-S 1.6, with D3, proposed the sites and paths, and chose the optimiser's steps. Any structure here was then relaxed on r²SCAN+rVV10's own forces, with a cutoff of 400 eV and VASP's standard PAW datasets for most non-metals. Those settings also gave the vibrations, and leave multiple bonds such as N₂'s about 1% too long. Energies are single points at those structures, with more accurate datasets and a cutoff of 600 eV, in r²SCAN+rVV10, rev-vdW-DF2, PBE0-D3(BJ) and r²SCAN. The last lacks long-range dispersion, and any of them may prefer another site or path than the first's. Spin is assumed to be absent. Energies have no zero-point or thermal term, unless they say so.", "cells": "The film is modelled by 5 periodic cells, with no surface, which were chosen from 12 for a low energy and a wide gap. Each was built from chosen groups, with no dangling bond, by Wooten, Winer and Weaire's bond switching on our own rough springs, at a chosen 2.15 g/cm³, so its chemistry is assumed, and a deposited film has more defects. The learned potential PET-MAD-S 1.6 then relaxed each, with or without a brief anneal, and kept whichever of 60 or more local disturbances lowered it, and r²SCAN+rVV10 relaxed it to zero stress. This case tried 5 of them, with their atoms relaxed again in VASP.", "check_against_measurements": "This case has no verdict of its own. r²SCAN+rVV10's medians, with zero-point energy, were compared with measurements by marks that were set beforehand. For He, Ne, H₂, O₂, Ar and N₂ in plain, melt-quenched amorphous SiO₂ they're 0.07 eV from silica glass's heats of solution on average, and five bind too strongly. That passes the mark of 0.1 eV, but is 64% of their mean size, so it shows little more than that they're small. SiO₂ of ordinary density that was built by bond switching does the same.", "known_errors": "These are in r²SCAN+rVV10, with percentages of the values' mean size. A case's cells scatter by 0.12 eV (33%) on average, as a standard deviation, so a median of five is itself rough. In cells of 22 films, nearly all of light elements, eight k-points, relaxing at the final settings, or single points in a second code (our DFT code) each moved the value by at most 0.006 eV (under 2%) on average, as did eight copies of the cell with one molecule, in the learned potential. A harder search from another seed found a site more than 0.05 eV lower in 1 of 30 cells, by 0.38 eV (57% of that one).", "film_alone": {"atoms_in_a_cell": {"Si": 36, "O": 75, "H": 6}, "density_g_per_cm3": 2.19, "median_gap_at_Γ_eV": {"r²SCAN+rVV10": 6.13, "rev-vdW-DF2": 5.36, "PBE0-D3(BJ)": 8.2, "r²SCAN": 6.26}}, "definitions": "A cell's energy of solution is that of moving one molecule or atom from the vacuum to the lowest site found in that cell, and is negative where it binds. The gas has to stay whole, with no new covalent bond, though it may bind to a metal's ion, and H₂O, NH₃, HF and H₂ to any cation. The potential relaxed it from dozens of starts in each cell, and r²SCAN+rVV10 from the lowest few of those. A real film also has rare sites that cells so small lack, which could hold the first of a gas more tightly. The gas's vibrations are harmonic, with the film held. One whose force constant is negative or under 0.05 eV/Å² is listed as soft, and is raised to that wherever it's used. The film's strain energy is that of its atoms as they stand, with the gas taken away, minus the relaxed film's. Two of the film's atoms count as bonded up to 0.33 Å beyond their covalent radii's sum, but not a metal to a metal, Si or Ge, nor two cations that only share an edge. A bond is listed as broken or made only if their distance also changes by more than 0.5 Å.", "cells_with_a_value": 5, "free_gas_in_r²SCAN+rVV10": {"bonds_Å": [1.111], "wavenumbers_per_cm": [2500]}, "median_energy_of_solution_eV": {"r²SCAN+rVV10": -0.29, "rev-vdW-DF2": -0.27, "PBE0-D3(BJ)": -0.29, "r²SCAN": -0.08}, "methods_with_dispersion_agree": {"on_the_sign": true, "spread_eV": 0.02, "as_a_percent_of_r²SCAN+rVV10's": 7}, "r²SCAN+rVV10's_median_with_the_gas's_zero-point_energy_eV": -0.27, "by_cell": {"cell 1": {"energy_above_the_free_gas_eV": {"r²SCAN+rVV10": -0.29, "rev-vdW-DF2": -0.28, "PBE0-D3(BJ)": -0.29, "r²SCAN": -0.08}, "r²SCAN+rVV10": {"zero-point_energy_above_the_free_gas's_eV": 0.02, "gas's_wavenumbers_per_cm": [40, 60, 70, 100, 130, 2500], "gas's_bonds_Å": [1.112], "nearest_contacts_Å": "N···O 3.01, N···O 3.13, N···O 3.18, N···O 3.19, N···O 3.24, N···O 3.29", "gas's_Bader_charge": 0.0, "from_its_centre_to_the_untouched_film's_nearest_atom_Å": 3.21, "film's_largest_move_Å": "O 0.03", "film's_strain_energy_eV": 0.0, "film's_bonds_changed": "none", "gas's_atoms_from_its_centre_Å": "N 0.54 0.09 -0.08; N -0.54 -0.09 0.08", "film's_atoms_within_4_Å_of_that_centre": "O 0.54 -2.01 2.45; O -1.83 2.46 1.02; O -2.11 -1.36 -2.31; O 1.08 1.01 -3.19; O 2.82 -0.63 2.03; O 2.46 -1.07 -2.34; O -1.31 2.18 -2.95; O -3.04 -2.45 -0.16; O 3.49 1.64 0.80; Si -3.30 2.23 0.36; Si 2.12 -1.87 2.83"}}, "cell 2": {"energy_above_the_free_gas_eV": {"r²SCAN+rVV10": -0.33, "rev-vdW-DF2": -0.29, "PBE0-D3(BJ)": -0.32, "r²SCAN": -0.1}, "r²SCAN+rVV10": {"zero-point_energy_above_the_free_gas's_eV": 0.02, "gas's_wavenumbers_per_cm": [50, 60, 80, 100, 110, 2490], "gas's_bonds_Å": [1.112], "nearest_contacts_Å": "N···O 3.16, N···O 3.21, N···O 3.21, N···O 3.22, N···H 3.27, N···O 3.27", "gas's_Bader_charge": -0.01, "from_its_centre_to_the_untouched_film's_nearest_atom_Å": 3.23, "film's_largest_move_Å": "O 0.05", "film's_strain_energy_eV": 0.0, "film's_bonds_changed": "none", "gas's_atoms_from_its_centre_Å": "N -0.46 -0.26 -0.17; N 0.46 0.26 0.17", "film's_atoms_within_4_Å_of_that_centre": "O -0.85 1.71 -2.67; O 0.86 -0.10 -3.34; O 1.76 2.06 -2.17; O -2.21 -2.11 1.71; O -3.07 0.43 1.67; O 2.39 -0.98 2.40; O 0.30 3.50 -0.60; O 3.31 -1.36 -0.01; Si 0.68 1.50 -3.20; O 1.56 1.50 3.01; H -3.38 0.22 -1.57; O 0.73 -3.60 -0.90; Si -3.40 -1.10 1.30; Si 1.83 3.25 -1.07; O -0.27 -2.43 -3.04; O -3.72 -1.19 -0.30"}}, "cell 3": {"energy_above_the_free_gas_eV": {"r²SCAN+rVV10": -0.27, "rev-vdW-DF2": -0.21, "PBE0-D3(BJ)": -0.22, "r²SCAN": -0.02}, "r²SCAN+rVV10": {"zero-point_energy_above_the_free_gas's_eV": 0.03, "gas's_wavenumbers_per_cm": [60, 70, 80, 110, 130, 2500], "gas's_bonds_Å": [1.112], "nearest_contacts_Å": "N···O 3.02, N···O 3.04, N···O 3.08, N···O 3.10, N···O 3.13, N···O 3.23", "gas's_Bader_charge": -0.01, "from_its_centre_to_the_untouched_film's_nearest_atom_Å": 3.01, "film's_largest_move_Å": "O 0.08", "film's_strain_energy_eV": 0.01, "film's_bonds_changed": "none", "gas's_atoms_from_its_centre_Å": "N 0.54 -0.12 0.05; N -0.54 0.12 -0.05", "film's_atoms_within_4_Å_of_that_centre": "O 0.45 1.76 -2.48; O 0.17 -1.25 2.82; O -1.11 1.15 2.80; O -2.64 -1.63 -1.38; O -1.66 0.24 -2.96; O 1.74 2.28 1.88; O 2.21 -1.09 -2.54; Si -0.98 -0.32 3.47; O 2.01 2.98 -0.69; O -2.37 -2.62 1.02; O 1.18 -3.24 -1.30; Si 1.77 -1.49 2.93; Si -2.98 -0.31 -2.23; O 2.36 -2.38 1.71; Si 1.90 2.44 -2.21; O 3.74 -0.40 -0.58; Si -0.92 1.64 -3.34; O 2.44 -0.04 2.97; O -3.55 0.87 -1.26; Si 1.57 3.46 0.79; Si 1.46 -2.49 -2.69"}}, "cell 4": {"energy_above_the_free_gas_eV": {"r²SCAN+rVV10": -0.3, "rev-vdW-DF2": -0.27, "PBE0-D3(BJ)": -0.29, "r²SCAN": -0.09}, "r²SCAN+rVV10": {"zero-point_energy_above_the_free_gas's_eV": 0.03, "gas's_wavenumbers_per_cm": [40, 80, 90, 100, 120, 2500], "gas's_bonds_Å": [1.112], "nearest_contacts_Å": "N···O 3.05, N···O 3.08, N···O 3.17, N···H 3.23, N···O 3.24, N···O 3.25", "gas's_Bader_charge": 0.0, "from_its_centre_to_the_untouched_film's_nearest_atom_Å": 3.17, "film's_largest_move_Å": "O 0.07", "film's_strain_energy_eV": 0.0, "film's_bonds_changed": "none", "gas's_atoms_from_its_centre_Å": "N 0.04 -0.41 0.37; N -0.04 0.41 -0.37", "film's_atoms_within_4_Å_of_that_centre": "O -3.08 0.29 -0.82; O 2.24 -1.28 -1.96; O 1.35 0.74 2.87; O -2.72 -1.97 0.33; O -0.85 -1.00 -3.18; H 3.11 -0.79 1.30; O 2.47 -2.54 0.48; O -1.03 3.40 1.03; O -2.29 2.82 -1.25; Si -3.53 -1.28 -0.86; O 3.57 0.01 1.59; Si 0.36 -0.01 3.90; O -1.13 0.59 3.71; Si -3.16 1.56 -1.80; Si 2.91 -2.50 -1.09; O 0.32 -1.60 3.65"}}, "cell 5": {"energy_above_the_free_gas_eV": {"r²SCAN+rVV10": -0.27, "rev-vdW-DF2": -0.21, "PBE0-D3(BJ)": -0.23, "r²SCAN": -0.03}, "r²SCAN+rVV10": {"zero-point_energy_above_the_free_gas's_eV": 0.03, "gas's_wavenumbers_per_cm": [50, 90, 100, 110, 120, 2490], "gas's_bonds_Å": [1.113], "nearest_contacts_Å": "N···H 2.91, N···O 3.03, N···O 3.07, N···O 3.15, N···O 3.18, N···O 3.19", "gas's_Bader_charge": -0.01, "from_its_centre_to_the_untouched_film's_nearest_atom_Å": 3.08, "film's_largest_move_Å": "O 0.07", "film's_strain_energy_eV": 0.01, "film's_bonds_changed": "none", "gas's_atoms_from_its_centre_Å": "N -0.51 0.21 -0.01; N 0.51 -0.21 0.01", "film's_atoms_within_4_Å_of_that_centre": "O 0.43 2.59 1.69; O -0.33 1.46 -2.76; O -1.68 -2.74 -0.23; O -0.27 -1.66 2.76; O -1.95 -1.27 -2.39; H -2.95 0.62 1.53; O 2.21 1.31 -2.23; O 1.27 0.35 3.14; O 0.25 -2.67 -2.15; Si -1.32 -2.63 -1.81; O -2.73 -1.42 1.72; Si 1.11 1.01 -3.36; Si 1.19 -1.26 3.32; Si 1.25 1.95 2.96; O -3.05 1.59 1.60; O 0.91 -0.57 -3.65; O 2.71 -1.68 -2.17; Si 1.41 -1.97 -3.07; O 2.30 -2.04 2.49"}}}, "run_times": ["r²SCAN+rVV10 relaxation and vibrations of the free gas, in VASP (2 atoms): 443 s on 16 vCPUs (Intel Xeon).", "single points in r²SCAN+rVV10, then rev-vdW-DF2, then r²SCAN, then PBE0-D3(BJ), in VASP, 16 runs (2 to 119 atoms): 156 to 2,078 s each on 16 vCPUs (AMD EPYC, Intel Xeon).", "r²SCAN+rVV10 relaxation of the film alone, in VASP, 9 runs (117 atoms): 204 to 992 s each on 16 vCPUs (AMD EPYC, Intel Xeon).", "the search for sites and paths with the learned potential PET-MAD-S 1.6, 5 runs (119 atoms): 2,811 to 7,415 s each on 16 vCPUs (AMD EPYC).", "r²SCAN+rVV10 relaxation of the gas at a site, in VASP, 20 runs (119 atoms): 236 to 1,793 s each on 16 vCPUs (AMD EPYC, Intel Xeon).", "r²SCAN+rVV10 search for the saddle at a top, in VASP, 20 runs (119 atoms): 383 to 2,547 s each on 16 vCPUs (AMD EPYC, Intel Xeon).", "r²SCAN+rVV10 relaxations from both sides of the highest top, in VASP, 5 runs (119 atoms): 1,103 to 2,013 s each on 16 vCPUs (AMD EPYC, Intel Xeon).", "single points in r²SCAN+rVV10, in VASP, 10 runs (117 atoms): 213 to 536 s each on 16 vCPUs (AMD EPYC, Intel Xeon).", "r²SCAN+rVV10 vibrations of the gas in the held film, in VASP, 10 runs (119 atoms): 737 to 1,120 s each on 16 vCPUs (AMD EPYC, Intel Xeon)."]}